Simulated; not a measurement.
{"material": "amorphous Co₇₈B₂₂", "nominal_atomic_percent": {"B": 22.0, "Co": 78.0}, "how_its_cells_were_made": "The learned potential PET-OMat-S 1.0 cooled 4 melts of about 100 atoms (starting temperature 2500 to 2700 K) at 69 to 74 K/ps, with its pressure corrected to DFT's, to 45% of their starting temperature, and then to 300 K in a few ps. VASP, in r²SCAN at one k-point, with collinear spin from a ferromagnetic start, then relaxed each glass's atoms and volume at 0 K. So fast a quench leaves more disorder than a real glass has, and the composition may really crystallise or unmix.", "cell": "Number 3 of 4. One cell's values scatter about the glass's.", "atoms_in_the_cell": {"B": 22, "Co": 78}, "structure": {"method": "A learned potential's quench, relaxed in r²SCAN by VASP.", "cubic_cell_side_angstrom": 9.9, "positions_angstrom": {"B": [[9.21, 4.91, 4.26], [1.79, 1.9, 2.84], [1.14, 0.15, 6.01], [5.96, 6.24, 8.99], [8.76, 8.76, 3.37], [7.25, 3.6, 7.12], [2.24, 5.09, 4.57], [5.57, 0.69, 6.72], [6.96, 3.1, 9.89], [9.05, 0.78, 5.85], [5.62, 9.48, 1.88], [7.4, 6.63, 1.96], [9.89, 9.53, 2.22], [0.3, 3.9, 7.55], [3.54, 3.8, 0.93], [3.95, 4.35, 7.11], [8.53, 8.14, 7.59], [4.91, 7.43, 3.93], [8.53, 6.21, 5.65], [2.36, 3.22, 9.61], [1.22, 4.3, 5.95], [3.4, 7.7, 7.55]], "Co": [[7.21, 5.65, 7.18], [3.5, 4.44, 2.92], [4.23, 2.15, 7.25], [0.51, 2.39, 9.04], [2.15, 1.31, 0.54], [6.07, 1.11, 3.18], [2.49, 5.78, 6.66], [3.93, 9.69, 0.8], [9.25, 8.38, 5.62], [2.45, 1.22, 4.64], [9.26, 3.85, 0.98], [0.83, 5.34, 2.92], [0.97, 4.7, 9.3], [7.7, 0.06, 4.49], [7.53, 2.58, 1.96], [4.18, 2.22, 9.57], [4.16, 7.44, 9.38], [5.83, 5.84, 2.97], [7.77, 9.37, 9.26], [2.8, 6.8, 3.5], [7.98, 4.69, 2.7], [5.65, 9.21, 5.3], [8.04, 6.79, 9.12], [1.49, 8.09, 6.85], [3.79, 1.85, 2.39], [7.08, 4.83, 4.84], [8.66, 2.11, 7.41], [5.45, 3.42, 1.44], [0.73, 2.15, 6.15], [0.65, 7.78, 3.03], [1.89, 8.04, 0.99], [4.9, 9.84, 8.56], [0.02, 6.16, 0.89], [8.68, 8.04, 1.35], [4.85, 6.16, 7.27], [5.54, 3.78, 6.2], [8.47, 4.17, 8.66], [6.58, 8.26, 3.07], [0.23, 0.06, 0.27], [9.7, 6.25, 7.39], [0.65, 6.32, 5.1], [7.49, 9.81, 6.89], [5.78, 4.16, 8.64], [2.5, 5.82, 1.14], [2.42, 9.12, 8.88], [1.63, 3.48, 1.59], [4.3, 7.63, 1.94], [8.47, 6.8, 3.71], [6.03, 1.1, 0.61], [0.1, 7.99, 9.09], [7.88, 0.23, 1.92], [1.0, 3.29, 4.05], [2.0, 9.84, 2.48], [8.38, 1.67, 9.8], [3.16, 3.48, 5.38], [5.54, 3.41, 3.77], [6.43, 7.04, 5.36], [4.13, 9.44, 3.52], [0.17, 0.52, 4.09], [6.28, 7.81, 0.58], [4.84, 5.57, 0.85], [8.61, 2.62, 4.05], [4.68, 1.59, 5.0], [7.14, 5.16, 0.57], [3.47, 4.91, 8.99], [2.2, 1.19, 7.87], [3.52, 9.74, 6.48], [1.93, 8.73, 4.67], [2.22, 3.48, 7.6], [6.46, 1.84, 8.19], [4.49, 5.48, 4.91], [9.88, 1.74, 1.93], [7.02, 2.03, 5.65], [1.93, 6.72, 8.83], [9.01, 4.16, 6.06], [6.29, 7.98, 7.81], [9.87, 0.05, 7.69], [3.79, 7.63, 5.59]]}}, "density": {"method": "The volume that VASP's r²SCAN gave after the learned potential's quench.", "known_error": "Against 31 measured amorphous metals it was 3% high on average, and its root-mean-square error in a change was 9%.", "g_per_cm3": 8.27}}